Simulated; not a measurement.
{"formula": "Sb2Te2S", "space_group": "R-3m", "property": "Seebeck coefficient against doping and temperature", "of": {"carriers": "holes"}, "method": {"name": "Boltzmann equation at a constant relaxation time, on r²SCAN's bands with spin–orbit coupling and without rVV10", "program": "The DFT code and BoltzTraP2 26.3.1", "known_error": "In our tests on six undoped semimetals at 300 K, it had the wrong sign in four, and missed the measured coefficients by 9 to 177 μV/K. In later tests with the DFT code on ScAs and WSi₂, whose bands overlap by over 1 eV, it had the right signs, and missed their small coefficients by up to 7 μV/K. In our tests on 18 doped crystals with gaps under 1 eV in r²SCAN, it missed 76 measured coefficients by 24 μV/K in the median, and nine in ten by under 100."}, "notes": ["BoltzTraP2 interpolated the bands from 158 k-points that symmetry leaves distinct, and misses further points near the edges by about 3 meV.", "Each mass is that of one parabolic band with as many holes and the same conductivity or Seebeck coefficient. Those are of the holes alone, and count the undoped crystal's own among them.", "The values without an axis are for grains of all orientations side by side.", "While one sign of carrier conducts, the coefficient depends on how the relaxation time changes with energy, and not on its length. The second set of values has scattering in proportion to the density of states, which in doped crystals missed measurements by more, nearly always falling short, and sometimes had the wrong sign.", "Doping only moves the Fermi level in the static crystal's bands, which is crude at 10²¹ per cm³. Phonon drag and polarons are left out, and whether the crystal can be so doped or so heated isn't calculated.", "The remaining notes are on the crystal's structure and ground state.", "Without spin–orbit coupling, a narrow gap in r²SCAN+rVV10 of a compound of Sb, Te, Hg or Tl can be too wide as well as too narrow.", "With spin–orbit coupling a gap in r²SCAN+rVV10 is usually too narrow, so it needn't be nearer the real one than the gap without."], "caution": "Some of these results are doubtful; see the notes after them.", "structure": {"cell": {"a": 4.156, "c": 30.055}, "sites": [["Sb", "6c", 0, 0, 0.3887], ["Te", "6c", 0, 0, 0.2199], ["S", "3a", 0, 0, 0]], "relaxed_in": "r²SCAN+rVV10", "starting_structure": "a calculated one from the Alexandria database"}, "values": {"net_doping_per_cm3": [1e+18, 1e+19, 1e+20, 1e+21], "seebeck_coefficient_microvolt_per_K": {"300 K": [148, 98, 111, null], "600 K": [62, 227, 188, 85], "900 K": [22, 175, 245, 120]}, "seebeck_coefficient_with_scattering_by_density_of_states_microvolt_per_K": {"300 K": [8, -3, -26, null], "600 K": [-11, -7, -15, 10], "900 K": [-15, -14, -14, 3]}, "seebeck_coefficient_by_axis_microvolt_per_K": {"a": {"300 K": [144, 100, 109, null], "600 K": [28, 225, 187, 87], "900 K": [-15, 145, 245, 121]}, "c": {"300 K": [157, 91, 118, null], "600 K": [204, 232, 190, 79], "900 K": [226, 292, 247, 114]}}, "conductivity_over_relaxation_time_1e18_per_ohm_m_s": {"300 K": [0.27, 1.5, 10, null], "600 K": [0.5, 1.3, 9.2, 66], "900 K": [1.5, 1.7, 8.1, 59]}, "conductivity_over_relaxation_time_by_axis_1e18_per_ohm_m_s": {"a": {"300 K": [0.3, 1.6, 11, null], "600 K": [0.61, 1.5, 10, 75], "900 K": [1.9, 2.0, 9.1, 67]}, "c": {"300 K": [0.21, 1.2, 7.1, null], "600 K": [0.29, 0.98, 6.8, 49], "900 K": [0.69, 1.0, 5.9, 43]}}, "undoped_seebeck_coefficient_microvolt_per_K": {"300 K": -26, "600 K": -20, "900 K": 2}, "undoped_seebeck_coefficient_with_scattering_by_density_of_states_microvolt_per_K": {"300 K": -12, "600 K": -14, "900 K": -15}, "undoped_seebeck_coefficient_by_axis_microvolt_per_K": {"a": {"300 K": -51, "600 K": -54, "900 K": -34}, "c": {"300 K": 75, "600 K": 159, "900 K": 212}}, "undoped_conductivity_over_relaxation_time_1e18_per_ohm_m_s": {"300 K": 0.11, "600 K": 0.49, "900 K": 1.5}, "undoped_conductivity_over_relaxation_time_by_axis_1e18_per_ohm_m_s": {"a": {"300 K": 0.13, "600 K": 0.62, "900 K": 1.9}, "c": {"300 K": 0.066, "600 K": 0.24, "900 K": 0.66}}, "undoped_carriers_of_each_sign_per_cm3": {"300 K": 1.4e+17, "600 K": 1.4e+18, "900 K": 6.6e+18}, "fermi_level_below_the_valence_band_top_eV": {"300 K": [0.05, 0.16, 0.31, null], "600 K": [0.01, 0.1, 0.27, 0.48], "900 K": [-0.02, 0.03, 0.2, 0.45]}, "conductivity_mass_in_electron_masses": {"300 K": [0.11, 0.19, 0.28, null], "600 K": [0.19, 0.23, 0.31, 0.43], "900 K": [0.29, 0.3, 0.35, 0.48]}, "seebeck_mass_in_electron_masses": {"300 K": [0.069, 0.16, 0.88, null], "600 K": [0.21, 0.33, 0.93, 1.5], "900 K": [0.63, 0.68, 1.1, 1.5]}, "highest_power_factor_over_relaxation_time_1e10_W_per_m_K2_s": {"300 K": 19, "600 K": 53, "900 K": 87}, "doping_at_that_power_factor_per_cm3": {"300 K": 3e+20, "600 K": 5e+20, "900 K": 7e+20}, "seebeck_coefficient_at_that_power_factor_microvolt_per_K": {"300 K": 84, "600 K": 120, "900 K": 141}, "with_a_coefficient_of_at_least_100_microvolt_per_K": {"highest_power_factor_over_relaxation_time_1e10_W_per_m_K2_s": {"300 K": 18}, "doping_at_that_power_factor_per_cm3": {"300 K": 2e+20}, "seebeck_coefficient_at_that_power_factor_microvolt_per_K": {"300 K": 101}}, "gap_of_these_bands_eV": 0.02}, "ground_state": {"method": "r²SCAN+rVV10", "program": "dft", "energy_above_hull_meV_per_atom": 2, "magnetic_order": "none"}, "notes_on_the_results": {"notes": ["The undoped crystal's own electrons and holes change the coefficient by 10 μV/K or more up to 10¹⁸ per cm³ at 300 K, up to 10¹⁹ at 600 K and up to 10¹⁹ at 900 K, and the second set's often at heavier doping and lower temperature too. Those values hang on the gap, and on giving electrons and holes the same relaxation time. r²SCAN usually makes a gap too narrow. HSE06 gives these bands a gap of 0.15 eV.", "The bands have a gap of 0.02 eV, against a gap of 0.30 eV without spin–orbit coupling. A narrow gap or an overlap can change much with the method, and these results with it.", "Within 0.3 eV of their top, the valence bands have maxima at Γ (one valley).", "The undoped values hang on the gap, and the coefficient above all on the assumption that electrons and holes have the same relaxation time. At 900 K the two sets disagree even in its sign, so the bands alone don't settle it.", "A null Seebeck coefficient at one doping is where the Fermi level would lie over 0.5 eV beyond the gap, which wasn't calculated.", "The highest power factor is sought among the dopings of 10¹⁷ to 10²¹ per cm³ that give the coefficient the carriers' own sign, and leave the Fermi level within 0.5 eV of the gap. At 300 K its coefficient is under 100 μV/K in size, so the carriers' own conduction of heat would leave a poor thermoelectric."]}, "run_times": {"this_property": ["r²SCAN single point, 2 runs (5 atoms): 6 s (100 k-points) and 8 s (338 k-points) on 4 vCPUs (AMD EPYC).", "r²SCAN single point with band energies, 3 runs (5 atoms, 169 k-points): from 6 s (bands at 3 k-points) to 7 s (bands at 88 k-points) on 4 vCPUs (AMD EPYC), summing to 19 s.", "r²SCAN+SOC single point with band energies, 3 runs (5 atoms, 121 k-points): from 10 s (bands at 42 k-points) to 13 s (bands at 32 k-points) on 16 vCPUs (AMD EPYC), summing to 36 s.", "r²SCAN+SOC single point with band energies (5 atoms, 121 k-points, bands at 12 k-points): 13 s on 4 vCPUs (AMD EPYC).", "BoltzTraP2, band interpolation and Boltzmann transport (5 atoms, 5 bands, 158 irreducible k-points): 12 s on 4 vCPUs (Intel Xeon).", "BoltzTraP2, band interpolation and search for valleys (5 atoms, 5 bands, 158 irreducible k-points): 12 s on 4 vCPUs (Intel Xeon).", "Together these used 14 vCPU-minutes."]}}